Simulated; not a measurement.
{"formula": "MgAl6O10", "space_group": "Cm", "property": "piezoelectric response", "method": {"name": "r²SCAN, from the Berry phases and stresses of strained cells, the Born charges and the vibrations at Γ, at 0 K", "program": "dft", "known_error": "In our tests of r²SCAN on three crystals like wurtzite, d₃₃ was 2 to 20% from the measured one, and a soft crystal's coefficients, or those whose electrons' and atoms' parts largely cancel, can be much further off."}, "notes": ["The coefficients are the independent ones of one domain, in Voigt's notation, with x along a and y in the plane of a and b. e is for a held strain, and d for a free crystal. Both change sign in the inverted crystal.", "The remaining notes are on the crystal's structure and ground state.", "The gap in r²SCAN is typically 20 to 30% too narrow, by our tests."], "caution": "Some of these results are doubtful; see the notes after them.", "structure": {"cell": {"a": 9.772, "b": 5.668, "c": 23.122, "beta": 98.43}, "sites": [["Mg", "2a", 0.0014, 0, 0], ["Mg", "2a", 0.0565, 0, 0.1552], ["Mg", "2a", 0.4064, 0, 0.2056], ["Mg", "2a", 0.6505, 0, 0.9487], ["Al", "2a", 0.1205, 0, 0.8731], ["Al", "2a", 0.1471, 0, 0.3892], ["Al", "2a", 0.1929, 0, 0.6063], ["Al", "2a", 0.2476, 0, 0.7504], ["Al", "2a", 0.3262, 0, 0.9753], ["Al", "2a", 0.4649, 0, 0.3614], ["Al", "2a", 0.5103, 0, 0.578], ["Al", "2a", 0.5286, 0, 0.0781], ["Al", "2a", 0.6003, 0, 0.8072], ["Al", "2a", 0.7314, 0, 0.1799], ["Al", "2a", 0.7262, 0, 0.6832], ["Al", "2a", 0.8044, 0, 0.4115], ["Al", "2a", 0.8566, 0, 0.5557], ["Al", "2a", 0.9334, 0, 0.2834], ["Al", "4b", 0.0799, 0.2503, 0.484], ["Al", "4b", 0.1841, 0.2521, 0.283], ["Al", "4b", 0.2792, 0.2495, 0.0781], ["Al", "4b", 0.3751, 0.2547, 0.8732], ["Al", "4b", 0.4724, 0.2554, 0.6842], ["O", "2a", 0.0705, 0, 0.7211], ["O", "2a", 0.088, 0, 0.2428], ["O", "2a", 0.1643, 0, 0.5293], ["O", "2a", 0.196, 0, 0.0321], ["O", "2a", 0.2768, 0, 0.3326], ["O", "2a", 0.2748, 0, 0.8282], ["O", "2a", 0.3776, 0, 0.1225], ["O", "2a", 0.3814, 0, 0.6306], ["O", "2a", 0.4546, 0, 0.924], ["O", "2a", 0.494, 0, 0.4364], ["O", "2a", 0.5704, 0, 0.7256], ["O", "2a", 0.6024, 0, 0.2367], ["O", "2a", 0.6694, 0, 0.5311], ["O", "2a", 0.6815, 0, 0.0366], ["O", "2a", 0.7765, 0, 0.8329], ["O", "2a", 0.7836, 0, 0.3305], ["O", "2a", 0.8623, 0, 0.1289], ["O", "2a", 0.8739, 0, 0.6348], ["O", "2a", 0.972, 0, 0.9168], ["O", "2a", 0.9913, 0, 0.4322], ["O", "4b", 0.026, 0.2492, 0.8327], ["O", "4b", 0.0377, 0.2356, 0.3307], ["O", "4b", 0.1152, 0.2722, 0.6317], ["O", "4b", 0.1391, 0.2776, 0.1289], ["O", "4b", 0.2163, 0.2502, 0.4307], ["O", "4b", 0.2349, 0.219, 0.9241], ["O", "4b", 0.3254, 0.2776, 0.2368], ["O", "4b", 0.3197, 0.2502, 0.7209], ["O", "4b", 0.4214, 0.2247, 0.032], ["O", "4b", 0.4408, 0.2498, 0.5326]], "relaxed_in": "r²SCAN", "starting_structure": "a calculated one from the Materials Project"}, "values": {"largest_longitudinal_e_C_per_m2": 0.09, "largest_longitudinal_d_pC_per_N": 0.3, "largest_shear_d_pC_per_N": 0.5, "size_of_hydrostatic_d_pC_per_N": 0.2, "largest_longitudinal_g_mV_m_per_N": 3.4, "largest_thickness_coupling_k2_percent": 0.0, "largest_shear_thickness_coupling_k2_percent": 0.0, "largest_clamped_film_e31f_C_per_m2": 0.08, "largest_harvesting_figure_GPa": 0.08, "e_C_per_m2": {"e11": -0.06, "e12": 0.05, "e13": -0.04, "e15": -0.01, "e24": 0.01, "e26": 0.04, "e31": -0.02, "e32": -0.02, "e33": -0.08, "e35": -0.02}, "d_pC_per_N": {"d11": -0.2, "d12": 0.2, "d13": -0.1, "d15": 0.1, "d24": 0.3, "d26": 0.4, "d31": 0.0, "d32": 0.0, "d33": -0.2, "d35": -0.2}, "elastic_constants_GPa": {"C11": 392, "C12": 131, "C13": 99.9, "C22": 408, "C23": 101, "C33": 405, "C44": 94.6, "C55": 91.6, "C66": 135, "C15": 36.9, "C25": -39.7, "C35": -4.7, "C46": -45.5}}, "ground_state": {"method": "r²SCAN", "program": "dft", "energy_above_hull_meV_per_atom": 38, "magnetic_order": "none"}, "notes_on_the_results": {"notes": ["The longitudinal e is largest in size along (x, y, z) = (0.37, 0.00, 0.93), at −0.09 C/m². Of that, −0.01 comes from the electrons with the atoms held, and −0.08 from the atoms' shifts, to which the vibration at 488 cm⁻¹ (58% O and 38% Al, by kinetic energy) gives −0.10.", "A plate's most nearly longitudinal thickness vibration has a coupling k² of under 0.1%, however the plate is cut. A shear thickness vibration's k² is under 0.1% in any cut.", "In a film that its substrate holds in the plane, the transverse coefficient e₃₁,f, which is the charge on its faces for a stretch in the plane, is up to 0.08 C/m² in size, with the film's normal along (x, y, z) = (−0.97, 0.00, 0.24). With that normal, e₃₁,f is −0.08 C/m² for a stretch along (x, y, z) = (0.00, 1.00, 0.00), against 0.00 for one across that. Of the −0.08, 0.00 comes from the electrons with the atoms held, and −0.08 from the atoms' shifts, to which the vibration at 412 cm⁻¹ (71% O and 28% Al, by kinetic energy) gives −0.14. The harvesting figure e₃₁,f²/ε is up to 0.08 GPa, with the normal along (x, y, z) = (−0.97, 0.00, 0.24), where the film's relative permittivity is 8.4.", "In size, the largest longitudinal d is 0.3 pC/N, along (x, y, z) = (0.33, 0.00, 0.94). The largest voltage coefficient g of a plate with electrodes on its faces, which is d over the free crystal's permittivity, both along its normal, is 3.4 mV m/N, along (x, y, z) = (0.33, 0.00, 0.94). The largest shear coefficient of any cut is 0.5 pC/N in size, with the field along b, and the shear in a plane that contains the field. The hydrostatic coefficient, which is the polarisation that an equal pressure on all sides gives, is 0.2 pC/N in size.", "No total e here reaches 0.1 C/m², and two programs' values can differ by 0.02 C/m², so e and the figures that follow from it are rough.", "The remaining notes are on the crystal's structure and ground state.", "Learned potentials relaxed some other structures of this formula and put them higher, and DFT didn't calculate them, so one may still be lower."]}, "run_times": {"this_property": ["r²SCAN DFPT Γ-point phonons, permittivity and Born charges with their ground state (68 atoms, 16 k-points, further k-points of its own for the field's response): 18 min on 16 vCPUs (Intel Xeon).", "r²SCAN single point with Berry-phase polarisation, 6 runs (68 atoms, 5×5×5 k-mesh): 4.8 to 7.8 min each on 16 vCPUs (AMD EPYC), summing to 36 min.", "r²SCAN single point with Berry-phase polarisation, 3 runs (68 atoms, 5×5×5 k-mesh): 24 to 32 s each on one H100 GPU, summing to 79 s.", "Together these used 14 vCPU-hours and 79 s of an H100."]}}